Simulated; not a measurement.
{"property": "formation energy and charge levels of a defect in a 2D semiconductor or insulator", "host": "monolayer SnO (litharge type)", "formula": "SnO", "defect": "Ge on a site of Sn beside an adatom of H", "symbol": "Ge_Sn–H_ad", "series": ["Atoms on a site of Sn, beside an adatom of H, in monolayer SnO, with what is put in changing", "Monolayers with Ge on the site of a cation beside H as an adatom, with the host changing"], "method": "Plane-wave PAW DFT in our DFT code, on a free-standing monolayer that repeats only in its plane, with no symmetry and no vibrations. r²SCAN+rVV10 made 112 rough relaxations in a cell of 64 sites at one k-point, from different sites, remade bonds, random moves and net spins, and from the lowest neutral shapes among 120 relaxations in a learned potential. The search had no starts from the learned potential PET-MAD. In 3,051 other cases its starts gave a neutral form over 0.1 eV (4% of a typical gap) below the other first starts' in 1.0%, and such a form of another defect in 2.4%. That test covered only neutral states. r²SCAN+rVV10 relaxed the lowest few at each charge in the main cell of 100 sites at Γ, and HSE06, which has no dispersion here, relaxed the lowest few of those, and each charge's shape at the next. r²SCAN+rVV10 also tried HSE06's lowest. rev-vdW-DF2 relaxed only r²SCAN+rVV10's lowest, or failing that HSE06's. Each of these three functionals has its own lattice, which is held. Forces were brought under 0.025 eV/Å. The charges from −2 to +2 were tried. The screened hybrid is a single point on HSE06's structure. It is r²SCAN with a share of exact exchange that follows the sheet's calculated screening, from 21% at short range to 100% at long range. Spin–orbit coupling is only in the values that name it, which are single points with any moment along the normal. Each listed charge's lowest state in the main cell was tested by our DFT code's search for lower electronic states. A charged cell is corrected to a lone defect by our own form of the dielectric-slab correction (after Komsa and others, Phys. Rev. X 4, 031044), with r²SCAN+rVV10's static polarisabilities and the far atoms' potentials. VASP 6.6.1 repeated r²SCAN+rVV10's structures as single points.", "lab_check_and_known_error": "This kind missed its lab check for levels, sites and ionisation energies, and passed it for the type of doping. The levels were measured by tunnelling in Mo and W dichalcogenides on substrates, while these sheets are free, and are themselves uncertain by 0.1 to 0.35 eV. With spin–orbit shifts added, HSE06's one-electron levels missed 21 measured depths by 0.30 eV on average (14% of the gap, against a mark of 10%), mostly by being shallower, and ordered 87% of clearly different pairs rightly. Its charge transition levels missed 12 by 0.29 eV (15%), the screened hybrid's by 0.27 (14%), and both ordered only 55% rightly. HSE06 had the measured type of doping in 24 of 26 cases, and the site, shape or spin in 10 of 14, some of them measured on thicker crystals, and two hosts' ionisation energies missed by 3% on average. Before doubtful measurements were set aside those were 25 of 29, 10 of 15 and, for three hosts, 6%. No formation energy was checked against a measurement. In r²SCAN+rVV10, and mostly in Mo and W dichalcogenides, a cell about twice as large moved formation energies and levels by 0.02 eV on average (under 1% of the mean energy or gap), though a shallow carrier's can move by 0.2. In that functional VASP repeated 49 formation energies to 0.02 eV on average (0.7% of their mean size), and 99 levels to under 0.01 eV (0.3% of the gap). In 59 cases from across this kind, a search with three times the starts found an HSE06 state that was over 0.1 eV lower (4% of a typical gap) at 10 of 195 charges, by up to 0.85 eV, though at none in a Mo or W dichalcogenide.", "definitions": "A defect counts as named while its guests stay near their sites and no other atom leaves its own by most of a bond. Other defects of the same atoms, such as swaps, weren't searched in full. Charge transition levels are thermodynamic, between the lowest shapes and spins found at each charge, and include the weakly screened energy of charging a sheet in vacuum. Of the band gaps, only the screened hybrid's and G₀W₀'s have that energy too, so a level just beyond another method's edge (a negative depth) can be inside a free sheet's gap. The screened hybrid's depths can be a few tenths of an eV too large, as its gap is mostly wider than G₀W₀'s and lacks spin–orbit coupling. A substrate or a dielectric would narrow the gap, and make donors and acceptors shallower. A carrier spreads over the cell if its mean weight on the outer half of the atoms is over 60% of that on all. A charge that is only such a carrier isn't counted, and a method that doesn't hold a charge has no value for its levels. A defect that is positive at mid-gap acts as a donor, and one that is negative as an acceptor, while a neutral one may still be a deep trap. There two charges are given where a level lies within 0.1 eV, and a neutral defect's spread carrier counts as given up. The screening length is 2π times the in-plane polarisability. One-electron levels are Kohn–Sham eigenvalues above that method's valence band, aligned by the far atoms with no charge correction. They're among the ten bands on either side of the last filled one, less those that spread over the cell. Without spin or spin–orbit coupling each holds two electrons. HSE06's solid reservoirs have r²SCAN+rVV10's cells, which are scaled to its own minimum unless they hold layers, chains or molecules. In a limit that is rich in one of the host's elements, the monolayer sets the other's, and no further compound is considered. A method in which the monolayer is unstable against its elements has no such limits. Heights count from the bent sheet, and nearest atoms are in Å from the defect's middle, with z along the normal. Moments are Hirshfeld's. A small v is a vacancy.", "notes": ["The defects' structures include a slight distortion of the whole sheet.", "Ge_Sn–H_ad(+2) fits the model of its charge poorly, so its correction is less sure.", "Ge_Sn–H_ad(0) is counted, in r²SCAN+rVV10 and the runs that start from it, with another shape. There: One O lies 0.73 Å along the normal and 0.64 Å sideways from a site of O, with 1 Ge at 1.84 Å and 2 Sn at 2.17 and 2.19 Å. From it, that site's other neighbours are 4 O at 2.48, 2.60, 2.71 and 2.97 Å and 1 Sn at 3.18 Å. One Ge lies 0.44 Å inwards and 0.19 Å sideways from a site of Sn, with 1 H at 1.52 Å and 4 O at 1.81, 1.85 (×2) and 2.04 Å. One H lies 1.04 Å outwards and 0.40 Å sideways from a site of Sn, with 1 Ge at 1.52 Å. The two sites are 2.21 Å apart. The sheet bends by 0.2 Å across the cell. The Ge and the H are 1.52 Å apart.", "In the screened hybrid the charge -2 isn't listed as stable, since it's the lowest only at Fermi levels where the perfect sheet itself traps carriers, or within 0.05 eV of those."], "host_values": {"lattice_constants_Å": {"HSE06": [3.778], "r²SCAN+rVV10": [3.755], "rev-vdW-DF2": [3.815]}, "bonds_in_HSE06_Å": {"Sn–O": [2.22]}, "band_gap_eV": {"HSE06": 3.99, "screened hybrid": 5.62, "r²SCAN+rVV10": 3.42, "rev-vdW-DF2": 3.05, "r²SCAN+rVV10 with spin–orbit coupling": 3.41, "G₀W₀ from r²SCAN, on HSE06's structure": 5.5}, "valence_band_from_the_vacuum_eV": {"HSE06": -6.1, "screened hybrid": -7.05, "r²SCAN+rVV10": -5.85, "rev-vdW-DF2": -5.58, "r²SCAN+rVV10 with spin–orbit coupling": -5.86}, "static_screening_length_in_r²SCAN+rVV10_Å": 35.6, "carriers_trapped_by_the_perfect_sheet": {"about": "In the same cells and methods, the sheet with no defect was searched for a pair of holes or of electrons that traps itself, from joined atoms and broken bonds, and in HSE06 for a single carrier, from a few distortions. A positive depth means that they are lower trapped than in the band, and a negative one that the state is metastable. No barrier to trapping was calculated, and none of this was checked against a measurement.", "states": [{"carriers": "an electron", "structure_in_HSE06": "Of the host's atoms, these have drawn apart: O–Sn from 2.22 to 3.40 Å (×2). The sheet bends by 0.2 Å across the cell. The largest moment is 0.62 μB, on Sn.", "transition": "(0/-1)", "below_the_conduction_band_eV": {"HSE06": 0.28, "screened hybrid": 0.99}}, {"carriers": "two electrons", "structure_in_HSE06": "Of the host's atoms, these have drawn together: Sn–Sn from 3.78 to 2.96 Å. Of the host's atoms, these have drawn apart: O–Sn from 2.22 to 3.37 Å (×2) and O–Sn from 2.22 to 3.41 Å (×2). The sheet bends by 0.2 Å across the cell.", "transition": "(0/-2)", "below_the_conduction_band_eV": {"HSE06": 0.14, "screened hybrid": 0.84, "r²SCAN+rVV10": -0.21}}, {"carriers": "a hole", "structure_in_HSE06": "No bond is made or broken. The largest moment is 0.52 μB, on Sn.", "transition": "(+1/0)", "above_the_valence_band_eV": {"HSE06": 0.01, "screened hybrid": 0.78}}, {"carriers": "two holes", "structure_in_HSE06": "One O lies 0.25 Å from the sheet's middle plane, with 1 O at 1.45 Å and 2 Sn at 2.18 and 2.20 Å. A site of O is empty, and around it Sn–Sn is 3.74, 3.85, 3.89, 4.02, 4.16 and 4.33 Å, against 3.54 and 3.78 Å in the perfect sheet. Of the host's atoms, these have drawn apart: O–Sn from 2.22 to 2.68 Å and O–Sn from 2.22 to 2.90 Å. The sheet bends by 0.3 Å across the cell.", "transition": "(+2/0)", "above_the_valence_band_eV": {"HSE06": -1.02, "screened hybrid": -0.39, "r²SCAN+rVV10": -1.55}}]}, "formation_energy_eV_per_formula_unit": {"HSE06": -2.35, "r²SCAN+rVV10": -2.63, "rev-vdW-DF2": -2.62}}, "formation_energy_when_neutral_eV": {"caution": "Some of these results are doubtful; see the notes after them.", "from diamond-structure Ge, H₂ gas and α-Sn": {"HSE06": 1.38, "r²SCAN+rVV10": 1.68, "rev-vdW-DF2": 1.74, "r²SCAN+rVV10 in VASP": 1.69}, "on the two limits": "They are lower bounds, since a guest's own compounds with the host's elements may form first, which can raise them by several eV.", "Sn-rich, with Ge from diamond-structure Ge and H from H₂ gas": {"HSE06": 1.38, "r²SCAN+rVV10": 1.68, "rev-vdW-DF2": 1.74}, "O-rich, with Ge from diamond-structure Ge and H from H₂ gas": {"HSE06": -0.97, "r²SCAN+rVV10": -0.96, "rev-vdW-DF2": -0.88}, "notes_on_the_results": {"caution": ["At the charge 0, r²SCAN+rVV10 has another shape or spin than HSE06, and rev-vdW-DF2 starts from that."]}}, "energy_to_part_it_into_its_two_neutral_defects_eV": {"HSE06": 0.19, "r²SCAN+rVV10": 0.15, "rev-vdW-DF2": -0.16}, "charge_with_the_Fermi_level_at_mid_gap": {"HSE06": "+1", "screened hybrid": "+1", "r²SCAN+rVV10": "+1", "rev-vdW-DF2": "+1"}, "charges_stable_within_the_gap": {"HSE06": [1, -1], "screened hybrid": [1, -1]}, "charge_transition_levels": [{"transition": "(+2/+1)", "caution": "Some of these results are doubtful; see the notes after them.", "from_the_vacuum_eV": {"HSE06": -6.85, "screened hybrid": -7.21, "r²SCAN+rVV10": -7.11, "rev-vdW-DF2": -6.72, "r²SCAN+rVV10 with spin–orbit coupling": -7.12, "r²SCAN+rVV10 in VASP": -7.06}, "above_the_valence_band_eV": {"HSE06": -0.75, "screened hybrid": -0.16, "r²SCAN+rVV10": -1.26, "rev-vdW-DF2": -1.14, "r²SCAN+rVV10 with spin–orbit coupling": -1.26}, "below_the_conduction_band_eV": {"HSE06": 4.74, "screened hybrid": 5.78, "r²SCAN+rVV10": 4.67, "rev-vdW-DF2": 4.19, "r²SCAN+rVV10 with spin–orbit coupling": 4.66}, "notes_on_the_results": {"caution": ["In HSE06 and the screened hybrid the perfect sheet's own level for trapped holes is deeper than this one or within 0.2 eV of it, so in this step the defect holds them little better, if at all. At the charge +2 the carrier is lower when spread over the cell in HSE06 and r²SCAN+rVV10, where a higher state that holds it is counted."]}}, {"transition": "(+1/0)", "from_the_vacuum_eV": {"HSE06": -3.38, "screened hybrid": -3.49, "r²SCAN+rVV10": -3.43, "rev-vdW-DF2": -3.31, "r²SCAN+rVV10 with spin–orbit coupling": -3.45, "r²SCAN+rVV10 in VASP": -3.43}, "above_the_valence_band_eV": {"HSE06": 2.72, "screened hybrid": 3.56, "r²SCAN+rVV10": 2.42, "rev-vdW-DF2": 2.28, "r²SCAN+rVV10 with spin–orbit coupling": 2.41}, "below_the_conduction_band_eV": {"HSE06": 1.27, "screened hybrid": 2.06, "r²SCAN+rVV10": 1.0, "rev-vdW-DF2": 0.77, "r²SCAN+rVV10 with spin–orbit coupling": 1.0}, "notes_on_the_results": {"caution": ["At the charge 0, r²SCAN+rVV10 has another shape or spin than HSE06, and rev-vdW-DF2 starts from that. In HSE06 the charge 0 is never the lowest (negative U)."]}}, {"transition": "(0/-1)", "from_the_vacuum_eV": {"HSE06": -4.24, "screened hybrid": -4.42, "r²SCAN+rVV10": -4.44, "rev-vdW-DF2": -4.49, "r²SCAN+rVV10 with spin–orbit coupling": -4.44, "r²SCAN+rVV10 in VASP": -4.41}, "above_the_valence_band_eV": {"HSE06": 1.86, "screened hybrid": 2.64, "r²SCAN+rVV10": 1.42, "rev-vdW-DF2": 1.1, "r²SCAN+rVV10 with spin–orbit coupling": 1.42}, "below_the_conduction_band_eV": {"HSE06": 2.13, "screened hybrid": 2.98, "r²SCAN+rVV10": 2.0, "rev-vdW-DF2": 1.95, "r²SCAN+rVV10 with spin–orbit coupling": 1.99}, "notes_on_the_results": {"caution": ["At the charge 0, r²SCAN+rVV10 has another shape or spin than HSE06, and rev-vdW-DF2 starts from that. In HSE06 the charge 0 is never the lowest (negative U)."]}}, {"transition": "(-1/-2)", "from_the_vacuum_eV": {"HSE06": -1.81, "screened hybrid": -1.91, "r²SCAN+rVV10": -1.81, "rev-vdW-DF2": -1.71, "r²SCAN+rVV10 with spin–orbit coupling": -1.84, "r²SCAN+rVV10 in VASP": -1.81}, "above_the_valence_band_eV": {"HSE06": 4.29, "screened hybrid": 5.15, "r²SCAN+rVV10": 4.04, "rev-vdW-DF2": 3.87, "r²SCAN+rVV10 with spin–orbit coupling": 4.02}, "below_the_conduction_band_eV": {"HSE06": -0.3, "screened hybrid": 0.47, "r²SCAN+rVV10": -0.62, "rev-vdW-DF2": -0.83, "r²SCAN+rVV10 with spin–orbit coupling": -0.62}, "notes_on_the_results": {"caution": ["In HSE06 and the screened hybrid the perfect sheet's own level for trapped electrons is deeper than this one or within 0.2 eV of it, so in this step the defect holds them little better, if at all."]}}, {"transition": "(+1/-1)", "from_the_vacuum_eV": {"HSE06": -3.81, "screened hybrid": -3.95, "r²SCAN+rVV10": -3.94, "rev-vdW-DF2": -3.9, "r²SCAN+rVV10 with spin–orbit coupling": -3.95, "r²SCAN+rVV10 in VASP": -3.92}, "above_the_valence_band_eV": {"HSE06": 2.29, "screened hybrid": 3.1, "r²SCAN+rVV10": 1.92, "rev-vdW-DF2": 1.69, "r²SCAN+rVV10 with spin–orbit coupling": 1.91}, "below_the_conduction_band_eV": {"HSE06": 1.7, "screened hybrid": 2.52, "r²SCAN+rVV10": 1.5, "rev-vdW-DF2": 1.36, "r²SCAN+rVV10 with spin–orbit coupling": 1.49}}], "agreement_of_the_methods": "HSE06, r²SCAN+rVV10 and rev-vdW-DF2 agree on the sign of the formation energy from the elements, and span 0.36 eV, or 21% of the largest. HSE06, screened hybrid, r²SCAN+rVV10 and rev-vdW-DF2 agree on its charge at mid-gap. From the vacuum, the 4 functionals' (+2/+1) levels span 0.49 eV, or 12% of HSE06's gap. From the vacuum, the 4 functionals' (+1/0) levels span 0.18 eV, or 5% of HSE06's gap. From the vacuum, the 4 functionals' (0/-1) levels span 0.25 eV, or 6% of HSE06's gap. From the vacuum, the 4 functionals' (-1/-2) levels span 0.20 eV, or 5% of HSE06's gap. From the vacuum, the 4 functionals' (+1/-1) levels span 0.14 eV, or 4% of HSE06's gap.", "states": [{"charge": 2, "method": "HSE06", "net_spin_μB": 1, "structure": "One O lies 1.86 Å along the normal and 0.27 Å sideways from a site of O, with 1 H at 0.96 Å, 1 Ge at 1.92 Å and 1 Sn at 2.38 Å. From it, that site's other neighbours are 2 Sn at 3.71 Å. One Ge lies 0.22 Å inwards and 0.11 Å sideways from a site of Sn, with 4 O at 1.81 (×2), 1.92 and 1.98 Å. One H lies 1.65 Å beyond the sheet's outer plane of atoms, with 1 O at 0.96 Å. The two sites are 2.22 Å apart. Of the host's atoms, these have drawn apart: O–Sn from 2.22 to 2.70 Å. The sheet bends by 0.2 Å across the cell. The Ge and the H are 2.44 Å apart.", "largest_moments_μB": ["Ge 0.51", "O 0.14", "O 0.13"], "Bader_charges_e": ["O -1.26", "Ge +1.86", "H +0.59"], "one_electron_levels_in_the_gap_eV": {"HSE06": ["0.31: up, filled, 40% on O, 37% on Ge, 20% on Sn", "3.21: up, empty, 70% on Sn, 29% on O", "3.75: up, empty, 70% on Sn, 28% on O", "3.87 (×3): up, empty, 69% on Sn, 31% on O", "3.91: up, empty, 68% on Sn, 31% on O", "2.35: down, empty, 41% on Ge, 36% on O, 18% on Sn, 5% on H", "3.23: down, empty, 70% on Sn, 29% on O", "3.76: down, empty, 71% on Sn, 29% on O", "3.89 (×3): down, empty, 69% on Sn, 30% on O"], "r²SCAN+rVV10 with spin–orbit coupling": ["0.17: filled", "1.56: empty", "2.50 (×2): empty", "3.12 (×2): empty", "3.24 (×3): empty", "3.28 (×2): empty", "3.31 (×2): empty", "3.34: empty"]}, "charge_correction_eV": 2.98, "nearest_atoms": ["O -0.39 0.02 1.80", "Ge 1.28 -0.08 0.85", "H -0.24 0.03 2.76", "O 0.98 1.38 -0.17", "O 0.82 -1.54 -0.12", "O 3.08 -0.15 0.02", "O -2.43 -1.48 0.05", "Sn -0.89 -1.89 -1.33", "O -2.27 1.74 0.07", "Sn -0.71 1.97 -1.33", "Sn -2.73 0.13 1.42", "Sn 3.12 1.71 -1.28", "Sn 3.14 -1.91 -1.30"], "next_states_found": [{"higher_by_eV": {"HSE06": 0.14}, "net_spin_μB": 1, "structure": "One O lies 1.10 Å along the normal and 0.71 Å sideways from a site of O, with 1 H at 0.96 Å, 1 Ge at 2.09 Å and 1 Sn at 2.30 Å. From it, that site's other neighbours are 2 Sn at 2.55 and 3.57 Å. One Ge lies 0.42 Å inwards and 0.32 Å sideways from a site of Sn, with 4 O at 1.78, 1.83, 1.89 and 2.09 Å. One H lies 0.67 Å beyond the sheet's outer plane of atoms, leaning from its nearest atom, with 1 O at 0.96 Å. The two sites are 2.22 Å apart. Of the host's atoms, these have drawn apart: O–Sn from 2.22 to 2.69 Å and O–Sn from 2.22 to 2.74 Å. The sheet bends by 0.3 Å across the cell. The Ge and the H are 2.54 Å apart."}]}, {"charge": 1, "method": "HSE06", "net_spin_μB": 0, "structure": "One Ge lies 0.64 Å inwards from a site of Sn, with 1 H at 1.52 Å and 4 O at 1.82 (×2) and 1.94 (×2) Å. One H lies 0.88 Å outwards from a site of Sn, with 1 Ge at 1.52 Å. The sheet bends by 0.2 Å across the cell. The Ge and the H are 1.53 Å apart.", "Bader_charges_e": ["Ge +2.23", "H -0.33"], "one_electron_levels_in_the_gap_eV": {"HSE06": ["3.90: empty, 71% on Sn, 29% on O"], "r²SCAN+rVV10 with spin–orbit coupling": ["3.31 (×2): empty", "3.34 (×2): empty"]}, "charge_correction_eV": 0.75, "nearest_atoms": ["Ge 0.00 0.00 0.34", "H 0.00 0.00 1.87", "O 0.09 -1.66 -0.41", "O -0.09 1.65 -0.42", "O 1.88 0.10 -0.09", "O -1.88 -0.11 -0.10", "Sn -2.00 -1.93 -1.36", "Sn 2.13 -1.78 -1.37", "Sn 2.02 1.90 -1.37", "Sn -2.11 1.78 -1.38"], "next_states_found": [{"higher_by_eV": {"HSE06": 0.37}, "net_spin_μB": 0, "structure": "One O lies 0.81 Å along the normal and 0.81 Å sideways from a site of O, with 3 Sn at 2.08 and 2.10 (×2) Å. One Ge lies 0.34 Å inwards from a site of Sn, with 1 H at 1.52 Å and 3 O at 1.76 (×2) and 1.80 Å. One H lies 1.18 Å outwards and 0.06 Å sideways from a site of Sn, with 1 Ge at 1.52 Å. The two sites are 2.22 Å apart. Of the host's atoms, these have drawn apart: O–Sn from 2.22 to 2.79 Å and O–Sn from 2.22 to 2.82 Å. The sheet bends by 0.2 Å across the cell. The Ge and the H are 1.52 Å apart."}, {"higher_by_eV": {"HSE06": 0.63}, "net_spin_μB": 0, "structure": "One O lies 1.89 Å along the normal and 0.13 Å sideways from a site of O, with 1 H at 0.96 Å, 1 Ge at 1.98 Å and 1 Sn at 2.27 Å. From it, that site's other neighbours are 2 Sn at 3.56 and 3.63 Å. One Ge lies 0.15 Å outwards and 0.10 Å sideways from a site of Sn, with 3 O at 1.91 (×2) and 1.98 Å. From it, that site's other neighbours are 1 O at 2.68 Å. One H lies 1.69 Å beyond the sheet's outer plane of atoms, in line with a site of O along the normal, with 1 O at 0.96 Å. The two sites are 2.22 Å apart. Of the host's atoms, these have drawn apart: O–Sn from 2.22 to 2.77 Å. The sheet bends by 0.3 Å across the cell. The Ge and the H are 2.42 Å apart."}]}, {"charge": 0, "method": "HSE06", "net_spin_μB": 1, "structure": "One O lies 0.83 Å along the normal and 0.81 Å sideways from a site of O, with 3 Sn at 2.08 (×2) and 2.10 Å. One Ge lies 0.13 Å inwards and 0.08 Å sideways from a site of Sn, with 1 H at 1.52 Å and 3 O at 1.77 (×2) and 1.78 Å. One H lies 1.39 Å outwards and 0.13 Å sideways from a site of Sn, with 1 Ge at 1.52 Å. The two sites are 2.22 Å apart. Of the host's atoms, these have drawn apart: O–Sn from 2.22 to 2.94 Å, O–Sn from 2.22 to 3.38 Å and O–Sn from 2.22 to 3.62 Å. The sheet bends by 0.2 Å across the cell. The Ge and the H are 1.53 Å apart.", "largest_moments_μB": ["Sn 0.62", "Sn 0.06", "Sn 0.05"], "Bader_charges_e": ["O -1.34", "Ge +2.21", "H -0.33"], "one_electron_levels_in_the_gap_eV": {"HSE06": ["0.07: up, filled, 59% on Sn, 41% on O", "1.92: up, filled, 80% on Sn, 20% on O", "3.61: up, empty, 73% on Sn, 26% on O", "3.75: up, empty, 69% on Sn, 30% on O", "0.07: down, filled, 59% on Sn, 41% on O", "3.43: down, empty, 77% on Sn, 23% on O", "3.75: down, empty, 73% on Sn, 27% on O", "3.78: down, empty, 69% on Sn, 30% on O"], "r²SCAN+rVV10 with spin–orbit coupling": ["2.19: filled", "3.07: empty", "3.32: empty"]}, "nearest_atoms": ["O -0.02 -1.52 -0.92", "Ge 0.03 1.17 0.98", "H 0.03 1.07 2.51", "O -1.49 0.56 0.36", "O 0.29 2.84 0.46", "O 1.53 0.49 0.31", "Sn -0.07 -2.63 0.83", "Sn 1.95 -0.93 -1.28", "Sn -1.95 -0.78 -1.29", "O -2.20 -2.66 -0.11", "O 2.11 -2.74 -0.06", "O -0.08 -4.49 -0.21", "Sn 1.64 3.02 -1.19"], "next_states_found": [{"higher_by_eV": {"HSE06": 0.13}, "net_spin_μB": 1, "structure": "One O lies 0.71 Å along the normal and 0.69 Å sideways from a site of O, with 1 Ge at 1.85 Å and 2 Sn at 2.17 Å. From it, that site's other neighbours are 1 Sn at 3.16 Å. One Ge lies 0.47 Å inwards and 0.22 Å sideways from a site of Sn, with 1 H at 1.52 Å and 4 O at 1.80, 1.83, 1.85 and 2.07 Å. One H lies 1.01 Å outwards and 0.40 Å sideways from a site of Sn, with 1 Ge at 1.52 Å. The two sites are 2.22 Å apart. Of the host's atoms, these have drawn apart: O–Sn from 2.22 to 2.68 Å. The Ge and the H are 1.53 Å apart."}, {"higher_by_eV": {"HSE06": 0.39}, "net_spin_μB": 1, "structure": "One Ge lies 0.08 Å sideways from a site of Sn, with 1 H at 1.59 Å and 2 O at 1.82 Å. From it, that site's other neighbours are 2 O at 2.77 Å. One H lies 1.39 Å outwards and 0.73 Å sideways from a site of Sn, with 1 Ge at 1.59 Å. The Ge and the H are 1.59 Å apart."}]}, {"charge": -1, "method": "HSE06", "net_spin_μB": 0, "structure": "One Ge lies 0.34 Å outwards and 0.41 Å sideways from a site of Sn, with 1 H at 1.65 Å and 2 O at 1.96 Å. From it, that site's other neighbours are 2 O at 3.32 Å. One H lies 1.00 Å beyond the sheet's outer plane of atoms, leaning from its nearest atom, with 1 Ge at 1.65 Å. The sheet bends by 0.1 Å across the cell. The Ge and the H are 1.65 Å apart.", "Bader_charges_e": ["Ge +1.09", "H -0.48"], "one_electron_levels_in_the_gap_eV": {"HSE06": ["0.11: filled, 59% on Sn, 40% on O", "0.14: filled, 54% on Sn, 38% on O, 6% on Ge", "0.43: filled, 32% on Sn, 27% on Ge, 27% on O, 14% on H"], "r²SCAN+rVV10 with spin–orbit coupling": ["0.14 (×2): filled", "0.20 (×2): filled", "0.45 (×2): filled"]}, "charge_correction_eV": 0.72, "nearest_atoms": ["Ge 0.52 0.53 1.47", "H -0.52 -0.53 2.18", "O 1.01 -0.89 0.21", "O -0.89 1.01 0.21", "O 3.15 1.01 -0.50", "O 1.02 3.14 -0.52", "Sn 0.86 -2.93 1.24", "Sn -2.93 0.86 1.23", "O -0.89 -2.79 -0.04", "O -2.79 -0.89 -0.04", "Sn -0.89 -0.89 -1.09", "Sn -2.76 -2.76 1.22"], "next_states_found": [{"higher_by_eV": {"HSE06": 1.27}, "net_spin_μB": 0, "structure": "One Sn lies 0.34 Å outwards and 0.99 Å sideways from a site of Sn, with 2 O at 2.15 and 2.18 Å and 1 Sn at 3.14 Å. From it, that site's other neighbours are 1 O at 3.24 Å. One O lies 0.51 Å along the normal and 0.87 Å sideways from a site of O, with 1 Ge at 1.77 Å and 2 Sn at 2.15 and 2.44 Å. One O lies 0.83 Å along the normal and 0.82 Å sideways from a site of O, with 3 Sn at 2.07, 2.09 and 2.11 Å. One Sn lies 0.66 Å outwards and 0.75 Å sideways from a site of Sn, with 2 O at 2.19 and 2.22 Å and 1 Sn at 3.14 Å. From it, that site's other neighbours are 1 O at 3.48 Å. One O lies 0.41 Å along the normal and 0.79 Å sideways from a site of O, with 1 Ge at 1.77 Å and 2 Sn at 2.16 and 2.36 Å. One Ge lies 0.09 Å inwards and 0.06 Å sideways from a site of Sn, with 1 H at 1.53 Å and 3 O at 1.77 Å. One H lies 1.43 Å outwards and 0.11 Å sideways from a site of Sn, with 1 Ge at 1.53 Å. The sheet bends by 0.2 Å across the cell. The Ge and the H are 1.52 Å apart."}]}, {"charge": -2, "method": "HSE06", "net_spin_μB": 1, "structure": "One Ge lies 0.50 Å outwards and 0.23 Å sideways from a site of Sn, with 1 H at 1.65 Å and 2 O at 1.94 Å. From it, that site's other neighbours are 2 O at 3.38 Å. One H lies 1.29 Å beyond the sheet's outer plane of atoms, leaning from its nearest atom, with 1 Ge at 1.65 Å. Of the host's atoms, these have drawn apart: O–Sn from 2.22 to 3.45 Å and O–Sn from 2.22 to 3.46 Å. The Ge and the H are 1.65 Å apart.", "largest_moments_μB": ["Sn 0.62"], "Bader_charges_e": ["Ge +1.10", "H -0.48"], "one_electron_levels_in_the_gap_eV": {"HSE06": ["0.18 (×2): up, filled, 58% on Sn, 40% on O", "0.70: up, filled, 45% on Ge, 23% on O, 18% on H, 14% on Sn", "2.12: up, filled, 80% on Sn, 20% on O", "3.84: up, empty, 74% on Sn, 26% on O", "0.04: down, filled, 63% on Sn, 36% on O", "0.20 (×2): down, filled, 58% on Sn, 41% on O", "0.71: down, filled, 45% on Ge, 23% on O, 18% on H, 14% on Sn", "3.58: down, empty, 78% on Sn, 22% on O", "3.95: down, empty, 73% on Sn, 27% on O"], "r²SCAN+rVV10 with spin–orbit coupling": ["0.04 (×3): filled", "0.07 (×2): filled", "0.11 (×3): filled", "0.25 (×3): filled", "0.28: filled", "0.82 (×2): filled", "2.01: filled", "3.11: empty", "3.28: empty"]}, "charge_correction_eV": 2.93, "nearest_atoms": ["Ge 0.51 0.51 1.67", "H -0.51 -0.51 2.47", "O 1.15 -0.98 0.62", "O -0.98 1.15 0.61", "O 3.05 0.92 -0.51", "O 0.94 3.02 -0.57", "Sn -2.93 0.67 1.27", "Sn 0.67 -2.93 1.27", "Sn 2.43 -1.02 -1.06", "Sn -1.01 2.40 -1.08"], "next_states_found": [{"higher_by_eV": {"HSE06": 0.22}, "net_spin_μB": 1, "structure": "One O lies 0.84 Å along the normal and 0.70 Å sideways from a site of O, with 1 Ge at 1.90 Å and 2 Sn at 2.13 Å. From it, that site's other neighbours are 1 Sn at 3.22 Å. One Ge lies 0.54 Å outwards and 0.49 Å sideways from a site of Sn, with 1 H at 1.66 Å and 2 O at 1.90 and 2.00 Å. From it, that site's other neighbours are 2 O at 3.35 and 3.51 Å. One H lies 1.14 Å beyond the sheet's outer plane of atoms, leaning from its nearest atom, with 1 Ge at 1.66 Å. The two sites are 2.21 Å apart. The sheet bends by 0.2 Å across the cell. The Ge and the H are 1.66 Å apart."}, {"higher_by_eV": {"HSE06": 0.27}, "net_spin_μB": 1, "structure": "One O lies 0.81 Å along the normal and 0.71 Å sideways from a site of O, with 3 Sn at 2.10 (×2) and 2.12 Å. From it, that site's other neighbours are 1 Sn at 3.17 Å. One Ge lies 0.27 Å outwards and 0.73 Å sideways from a site of Sn, with 1 H at 1.65 Å and 2 O at 1.92 and 1.98 Å. From it, that site's other neighbours are 2 O at 3.32 and 3.35 Å. One H lies 0.85 Å beyond the sheet's outer plane of atoms, leaning from its nearest atom, with 1 Ge at 1.65 Å. The two sites are 5.79 Å apart. Of the host's atoms, these have drawn apart: O–Sn from 2.22 to 2.89 Å. The sheet bends by 0.2 Å across the cell. The Ge and the H are 1.65 Å apart."}]}], "lowest_neutral_shapes_of_the_search": [{"method": "r²SCAN+rVV10, roughly, in the small cell", "above_the_lowest_eV": 0.0, "net_spin_μB": 1, "structure": "One O lies 0.73 Å along the normal and 0.60 Å sideways from a site of O, with 1 Ge at 1.84 Å and 2 Sn at 2.16 and 2.20 Å. From it, that site's other neighbours are 4 O at 2.48, 2.60, 2.71 and 2.97 Å and 1 Sn at 3.19 Å. One Ge lies 0.44 Å inwards and 0.15 Å sideways from a site of Sn, with 1 H at 1.52 Å and 4 O at 1.81, 1.85 (×2) and 2.05 Å. One H lies 1.04 Å outwards and 0.40 Å sideways from a site of Sn, with 1 Ge at 1.52 Å. The two sites are 2.21 Å apart. The Ge and the H are 1.52 Å apart."}, {"method": "r²SCAN+rVV10, roughly, in the small cell", "above_the_lowest_eV": 0.01, "net_spin_μB": 1, "structure": "One O lies 0.82 Å along the normal and 0.70 Å sideways from a site of O, with 3 Sn at 2.08 and 2.10 (×2) Å. From it, that site's other neighbours are 4 O at 2.58 (×2), 2.80 and 2.84 Å. One Ge lies 0.14 Å inwards and 0.10 Å sideways from a site of Sn, with 1 H at 1.52 Å and 3 O at 1.77 (×2) and 1.79 Å. One H lies 1.38 Å outwards and 0.16 Å sideways from a site of Sn, with 1 Ge at 1.52 Å. The two sites are 2.21 Å apart. Of the host's atoms, these have drawn apart: O–Sn from 2.21 to 2.80 Å, O–Sn from 2.21 to 3.34 Å and O–Sn from 2.21 to 3.55 Å. The sheet bends by 0.1 Å across the cell. The Ge and the H are 1.52 Å apart."}, {"method": "r²SCAN+rVV10, roughly, in the small cell", "above_the_lowest_eV": 0.01, "net_spin_μB": 1, "structure": "One Ge lies 0.49 Å inwards and 0.23 Å sideways from a site of Sn, with 1 H at 1.53 Å and 4 O at 1.80, 1.85, 1.88 and 2.03 Å. One H lies 0.99 Å outwards and 0.59 Å sideways from a site of Sn, with 1 Ge at 1.53 Å. Of the host's atoms, these have drawn apart: O–Sn from 2.21 to 3.20 Å and O–Sn from 2.21 to 3.37 Å. The Ge and the H are 1.53 Å apart."}, {"method": "r²SCAN+rVV10, roughly, in the small cell", "above_the_lowest_eV": 0.07, "net_spin_μB": 1, "structure": "One Ge lies 0.58 Å inwards and 0.10 Å sideways from a site of Sn, with 1 H at 1.52 Å and 4 O at 1.83 (×2), 1.86 and 2.04 Å. One H lies 0.93 Å outwards and 0.15 Å sideways from a site of Sn, with 1 Ge at 1.52 Å. Of the host's atoms, these have drawn apart: O–Sn from 2.21 to 3.29 Å and O–Sn from 2.21 to 3.35 Å. The sheet bends by 0.2 Å across the cell. The Ge and the H are 1.53 Å apart."}], "run_times": ["r²SCAN+rVV10 single point in our DFT code (64 atoms): 26 s on 4 vCPUs (AMD EPYC).", "r²SCAN+rVV10 rough relaxations of the search, up to eight in turn, in our DFT code, 19 runs (65 atoms): 362 to 9,349 s each on 4 vCPUs (AMD EPYC 9755).", "relaxations with a learned potential, and not DFT (65 atoms): 5 s on one shared H100.", "r²SCAN+rVV10 single point in our DFT code, 7 runs (100 to 101 atoms): 32 to 179 s each on 16 vCPUs (AMD EPYC, AMD EPYC 9755, Intel Xeon 6975P-C).", "r²SCAN+rVV10 relaxation in our DFT code, 13 runs (101 atoms): 134 to 750 s each on 16 vCPUs (AMD EPYC 9755, Intel Xeon Platinum 8488C).", "HSE06 single point in our DFT code (100 atoms): 16 s on one H200.", "HSE06 relaxation in our DFT code, 20 runs (101 atoms): 13 to 104 s each on one H100.", "HSE06 search for a lower electronic state in our DFT code, 5 runs (101 atoms): 32 to 44 s each on one H100.", "r²SCAN+rVV10 search for a lower electronic state in our DFT code, 6 runs (101 atoms): 273 to 346 s each on 16 vCPUs (AMD EPYC 9755, Intel Xeon Platinum 8488C).", "screened hybrid single point in our DFT code (100 atoms): 31 s on one H200.", "screened hybrid single point with a search for a lower electronic state in our DFT code, 5 runs (101 atoms): 41 to 114 s each on one H100.", "rev-vdW-DF2 single point in our DFT code (100 atoms): 28 s on 16 vCPUs (AMD EPYC).", "rev-vdW-DF2 relaxation with a search for a lower electronic state in our DFT code, 5 runs (101 atoms): 132 to 425 s each on 16 vCPUs (AMD EPYC 9755, Intel Xeon Platinum 8375C).", "r²SCAN+rVV10 spin–orbit single point in our DFT code (100 atoms): 14 s on one H100.", "r²SCAN+rVV10 spin–orbit single point with a search for a lower electronic state in our DFT code, 5 runs (101 atoms): 12 to 38 s each on one H100."]}